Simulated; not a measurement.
{"formula": "Sr3Mg2Cu4", "space_group": "C2/m", "property": "relaxed structure and formation energy", "method": {"name": "r²SCAN", "program": "dft", "known_error": "On alloys and other crystals with few anions or none in our tests, it missed measured formation enthalpies by 0.05 eV per atom and volumes by 1.5% on average. Its competing phases and elements may have used any of our builds. Put on one zero, their energies agreed within 0.13 meV per atom in nine of ten, but about one magnetic run in fifty ended in another state."}, "notes": ["A learned potential took the relaxation's first steps, and DFT finished it. No distortion of lower symmetry was looked for, except any that an order of spins or orbitals brings, so the crystal may be unstable against one.", "The hull is built from a list of measured and predicted phases of these elements, in the same method. Most of those were relaxed by a learned potential and then loosely by DFT, which in a few left the potential's cell as it was.", "In our tests the cohesive energies of 22 transition metals missed by 0.4 eV per atom on average, and a compound carries its elements' errors in proportion.", "The states at the Fermi level are averaged over about 0.1 eV.", "A label such as Sr1 counts that element's sites, in the structure's order.", "The formation energy is relative to fcc Sr (ferromagnetic in r²SCAN, unlike the real metal; the moments lower that metal by about 8 meV per Sr atom), hcp Mg and fcc Cu.", "Our list of phases has no other structure of this formula, so none was compared."], "structure": {"cell": {"a": 11.27, "b": 4.371, "c": 9.169, "beta": 98.98}, "sites": [["Sr", "2a", 0, 0, 0], ["Sr", "4i", 0.3733, 0, 0.622], ["Mg", "4i", 0.3239, 0, 0.2183], ["Cu", "4i", 0.0774, 0, 0.6206], ["Cu", "4i", 0.2616, 0, 0.932]], "relaxed_in": "r²SCAN", "before_relaxation": {"source": "a calculated one from the Alexandria database", "space_group": "C2/m", "cell": {"a": 11.268, "b": 4.495, "c": 9.036, "beta": 99.8}, "sites": [["Sr", "2a", 0, 0, 0], ["Sr", "4i", 0.3735, 0, 0.6213], ["Mg", "4i", 0.3217, 0, 0.2175], ["Cu", "4i", 0.0802, 0, 0.6286], ["Cu", "4i", 0.2594, 0, 0.9248]]}}, "values": {"formation_energy_eV_per_atom": -0.032, "energy_above_hull_meV_per_atom": 64, "cohesive_energy_eV_per_atom": 2.74, "band_gap_eV": 0.0, "states_at_fermi_level_per_eV_per_atom": 0.5, "unenhanced_sommerfeld_coefficient_mJ_per_K2_per_mol_of_atoms": 1.17, "density_g_per_cm3": 4.21, "volume_Å3_per_atom": 24.78, "magnetic_order": "none", "dimensions_of_bonding": 3, "is_polar": false, "nearest_neighbours_Å": {"Cu–Cu": 2.55, "Mg–Cu": 2.61, "Sr–Cu": 3.11}, "neighbours": {"Sr1": "8 Cu (2 at 3.11, 4 at 3.44 and 2 at 3.72 Å) and 6 Mg (4 at 3.74 and 2 at 3.88 Å)", "Sr2": "6 Cu at 3.17 to 3.33 Å, 4 Mg (1 at 3.50, 2 at 3.59 and 1 at 3.66 Å) and 3 Sr (1 at 3.89 and 2 at 3.95 Å)", "Mg": "5 Cu (1 at 2.61, 2 at 2.68 and 2 at 2.77 Å) and 7 Sr at 3.50 to 3.88 Å", "Cu1": "2 Cu at 2.59 and 3.26 Å, 2 Mg at 2.77 Å and 6 Sr at 3.17 to 3.72 Å", "Cu2": "3 Cu (2 at 2.55 and 1 at 3.26 Å), 3 Mg (1 at 2.61 and 2 at 2.68 Å) and 4 Sr (1 at 3.11, 1 at 3.28 and 2 at 3.44 Å)"}, "lowest_mixture_of_other_formulas": [{"formula": "SrCu", "space_group": "P6_3/mmc", "share_of_atoms": 0.533, "formation_energy_eV_per_atom": -0.076, "structure_is_from": "the Materials Project"}, {"formula": "MgCu2", "space_group": "Fd-3m", "share_of_atoms": 0.267, "formation_energy_eV_per_atom": -0.126, "structure_is_from": "the Materials Project"}, {"formula": "SrMg2", "space_group": "P6_3/mmc", "share_of_atoms": 0.2, "formation_energy_eV_per_atom": -0.111, "structure_is_from": "the Materials Project"}], "energy_above_that_mixture_meV_per_atom": 64}, "notes_on_the_results": {"notes": ["The relaxed crystal is itself among the listed phases, one from Alexandria.", "No lower state came from starting with parallel spins."]}, "run_times": {"relaxation_and_ground_state": ["The learned potential PET-MAD, first guess at the structure, which DFT may not use (9 atoms): 11 s on 4 vCPUs (Intel Xeon).", "r²SCAN single point, 2 runs (9 atoms): 13 s (160 k-points, light settings) and 59 s (50 k-points, spin-polarised) on 4 vCPUs.", "r²SCAN single point, 3 runs (9 atoms): from 6 s (160 k-points, spin-polarised, light settings) to 13 s (432 k-points) on 16 vCPUs, summing to 31 s.", "r²SCAN relaxation, 2 runs (9 atoms): 16 s (200 k-points, 7 steps) and 21 s (432 k-points, 5 steps) on 16 vCPUs (AMD EPYC).", "r²SCAN single point with band energies (9 atoms, 200 k-points, bands at 315 k-points): 20 s on 16 vCPUs (Intel Xeon).", "Together these used 29 vCPU-minutes."]}}